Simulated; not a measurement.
{"formula": "Rb2Bi2US6", "space_group": "C2/m", "property": "magnetic ground state among collinear orders", "method": {"name": "r²SCAN+rVV10", "program": "dft", "known_error": "On compounds of Ce, Yb and the actinides in our tests, it told rightly whether a magnet has a net moment or is an antiferromagnet in 29 of 41, and gave moments to 30 of 43 that have no magnetic order. Its competing phases and elements may have used any of our builds. Put on one zero, their energies agreed within 0.13 meV per atom in nine of ten, but about one magnetic run in fifty ended in another state."}, "notes": ["The moments are spins alone, and a site's is that within a sphere whose radius is about 0.4 of its atom's shortest bond.", "A label such as S1 counts that element's sites, in the structure's order.", "The values with spin–orbit coupling rest on a further run, with no atom moved and the spins started along c. All the others leave it out. A small change in an actinide's spin doesn't show that the coupling matters little.", "A partly filled 5f shell has several states in r²SCAN, and a calculation can end in one that is up to 0.1 eV per atom above the lowest, with another gap and another ranking of the magnetic orders.", "The moments on uranium are the spins alone, without the orbital moment, which opposes the spin and is usually as large or larger. The real moments on uranium, and their order, may be quite different, or they may vanish.", "r²SCAN puts the filled 5f levels of uranium too high and the empty ones too low, so the real gap may be much wider than r²SCAN's.", "The ground state's two gaps alone don't show whether spin–orbit coupling has inverted the bands.", "With spin–orbit coupling a gap in r²SCAN+rVV10 is usually too narrow, unless the bands are inverted, so it needn't be nearer the real one than the gap without."], "caution": "Some of these results are doubtful; see the notes after them.", "values": {"magnetic_order": "antiferromagnetic", "kind_of_order_is_decided_in_this_method": true, "net_moment_μB_per_formula_unit": 0.0, "site_moments_μB": {"U": [1.91, -1.91], "S1": [0.03, -0.03]}, "with_spin_orbit": {"sizes_of_spin_moments_μB": {"U": 1.77}}, "without_it_on_the_same_k_points": {"sizes_of_spin_moments_μB": {"U": 1.91}}, "list_of_orders": [{"order": "the ground state's order (spins opposed in all of the U–U pairs at 7.05 Å, none at 7.08 Å and all at 8.13 Å)", "energy_meV_per_magnetic_atom": -0.9}, {"order": "spins opposed in all of the U–U pairs at 7.05 Å, none at 7.08 Å and none at 8.13 Å", "energy_meV_per_magnetic_atom": -0.9}, {"order": "spins opposed in half of the U–U pairs at 7.05 Å, all at 7.08 Å and none at 8.13 Å", "energy_meV_per_magnetic_atom": -0.8}, {"order": "spins opposed in half of the U–U pairs at 7.05 Å, all at 7.08 Å and all at 8.13 Å", "energy_meV_per_magnetic_atom": -0.8}, {"order": "parallel spins", "energy_meV_per_magnetic_atom": 0}]}, "structure": {"cell": {"a": 7.08, "b": 12.184, "c": 8.125, "beta": 107.36}, "sites": [["Rb", "4g", 0, 0.1708, 0], ["Bi", "4h", 0, 0.3319, 0.5], ["U", "2c", 0, 0, 0.5], ["S", "4i", 0.253, 0, 0.3068], ["S", "8j", 0.2293, 0.1618, 0.6953]], "relaxed_in": "r²SCAN+rVV10", "starting_structure": "a calculated one from the Alexandria database"}, "ground_state": {"method": "r²SCAN+rVV10", "program": "dft", "energy_above_hull_meV_per_atom": 0}, "notes_on_the_results": {"notes": ["By their coarse meshes of k-points, the list's energies can be several meV off.", "Spins are opposed in all of the U–U pairs at 7.05 Å and in none at 7.08 Å. With its spins parallel, the net moment is 2.00 μB per formula unit, which counts the spin outside the spheres too. The spins lie 7.0 Å or more apart and hardly couple, so they would be paramagnetic at all but the lowest temperatures.", "This is the lowest state found from seven collinear starts. The list's distances and energies, per U, are from rougher runs with fewer k-points, on the structure relaxed from parallel spins. With the full k-points, and relaxed only where that promised a gain, this state lies 0.9 meV per U below parallel spins. Relaxing this order promised next to no gain, so its structure is the one to which the parallel start relaxed. The list leaves out further states, from 0.0 up."]}}